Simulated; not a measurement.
{"formula": "ZnTa2N4", "space_group": "Fd-3m", "property": "band gap under pressure", "method": {"name": "r²SCAN, from cells of slightly less and more volume with the shape and atoms relaxed, at 0 K", "program": "dft", "known_error": "In our tests of r²SCAN on nine mostly stiff crystals without moments, the gap's dE/d ln V was on average 1.0 eV from the measured one and its dE/dP 7 meV per GPa, though a soft crystal's error per GPa can be many times that."}, "notes": ["The slopes leave out spin–orbit coupling, which can change them."], "values": {"gap_slope_with_pressure_meV_per_GPa": -7.0, "gap_slope_with_log_volume_eV": 1.56, "least_direct_gap_slope_with_log_volume_eV": 1.56, "hydrostatic_bulk_modulus_GPa": 223}, "structure": {"origin_choice": 2, "cell": {"a": 8.728}, "sites": [["Zn", "8a", 0.125, 0.125, 0.125], ["Ta", "16d", 0.5, 0.5, 0.5], ["N", "32e", 0.2609, 0.2609, 0.2609]], "relaxed_in": "r²SCAN", "starting_structure": "a calculated one from the Alexandria database"}, "ground_state": {"method": "r²SCAN", "program": "dft", "energy_above_hull_meV_per_atom": 30, "band_gap_eV": 0.56, "band_gap_with_spin_orbit_eV": 0.55, "magnetic_order": "none"}, "notes_on_the_results": {"notes": ["With 2% less and more volume (steps of 0.02 in ln V), and the shape and atoms relaxed, the pressure changes by +4.66 and −4.27 GPa, which is a bulk modulus of 223 GPa.", "The r²SCAN gap changes by −32 meV when squeezed and by +30 meV when stretched, so dE/d ln V is 1.56 eV and dE/dP is −7.0 meV per GPa.", "The gap stays direct, so the least direct gap has nearly the same slope.", "The remaining notes are on the crystal's structure and ground state.", "At its size, the gap in r²SCAN is typically 20 to 40% too narrow, by our tests, and can be under half the real one."]}, "run_times": {"this_property": ["r²SCAN relaxation in a fixed cell, 3 runs (14 atoms, 6×6×6 k-mesh): from 4 s (1 step) to 12 s (3 steps) on 4 vCPUs (AMD EPYC), summing to 22 s.", "r²SCAN single point with band energies, 3 runs (14 atoms, 5×5×5 k-mesh, bands at 22 k-points): 4 to 8 s each on 4 vCPUs (AMD EPYC), summing to 19 s.", "Together these used 2.7 vCPU-minutes."]}}